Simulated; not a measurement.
{"formula": "MgAu3Ge", "space_group": "P-1", "property": "orbital make-up of the electronic states", "method": {"name": "r²SCAN, with Löwdin's projections of the states", "program": "our DFT code", "known_error": "In our tests on 61 crystals, our DFT code and VASP agreed within 0.05 eV on a centre and 1 point on a share nine times in ten, but another choice of orbitals often changes a share by 10 to 60% of itself, and typically moves a centre by 0.1 eV, or by 0.3 for an early metal's d and 0.7 for a metal's p."}, "notes": ["Our DFT code projects the states on free atoms' orbitals, made orthogonal by Löwdin's method, and our own script averages over energy, so counts and shares are approximate.", "A shell's centre is the mean energy of the middle 80% of its filled states, over all its element's atoms, and its marks are the means around their 10% and 90% points. Its count includes its share of the bonds, so a formally empty shell has one too.", "Energies are from the Fermi level, and states are counted down to −12 eV, or −17 for Ge 4s and Ge 4p. A shell may have gaps between its marks, so its centre is a mean and needn't be a level. Weight in a distant band can pull a mark far out, and the centre too.", "Densities of states are of both spins, and are converged to about 5%, except beside narrow peaks and in dips. Those at the Fermi level are averaged over about 0.1 eV, so beside a steep edge they take in its tail.", "These states are calculated without spin–orbit coupling, which would split Au 5d."], "caution": "Some of these results are doubtful; see the notes after them.", "values": {"filled_shells": {"Au 5d": {"electrons_per_atom": 9.7, "centre_eV": -4.93, "lower_mark_eV": -6.5, "upper_mark_eV": -3.3}, "Ge 4s": {"electrons_per_atom": 1.8, "centre_eV": -8.41, "lower_mark_eV": -10.8, "upper_mark_eV": -1.9}, "Ge 4p": {"electrons_per_atom": 3.1, "centre_eV": -4.18, "lower_mark_eV": -7.4, "upper_mark_eV": -0.8}}, "states_at_the_fermi_level_per_eV_per_atom": 0.23, "mean_states_per_eV_per_atom_in_ranges_from_the_fermi_level": {"−1.5 to 0 eV": 0.27, "−0.3 to 0 eV": 0.24, "0 to 0.3 eV": 0.25, "0 to 1.5 eV": 0.3}, "shares_at_the_fermi_level_percent": {"Ge 4p": 31, "Au 5d": 16, "Ge 4s": 4, "the rest": 48}, "states_at_the_fermi_level_per_eV_per_atom_of_its_element": {"Au 5d": 0.062, "Ge 4s": 0.045, "Ge 4p": 0.36}}, "structure": {"cell": {"a": 5.06, "b": 4.962, "c": 7.501, "alpha": 71.25, "beta": 86.84, "gamma": 88.35}, "sites": [["Mg", "2i", 0.2165, 0.3457, 0.2987], ["Au", "2i", 0.2523, 0.9367, 0.1064], ["Au", "2i", 0.2636, 0.5366, 0.8948], ["Au", "2i", 0.2968, 0.7465, 0.4974], ["Ge", "2i", 0.223, 0.1179, 0.7181]], "relaxed_in": "r²SCAN", "starting_structure": "a calculated one from the Alexandria database"}, "ground_state": {"method": "r²SCAN", "program": "our DFT code", "energy_above_hull_meV_per_atom": 130, "magnetic_order": "none"}, "notes_on_the_results": {"notes": ["Within 1.5 eV of the Fermi level the density of states, per eV and atom and averaged over about 0.1 eV, is highest (0.39) at the upper end of that range. Within 1.5 eV of the Fermi level it is lowest (0.23) at the Fermi level.", "The rest of the states lies in shells that aren't named, such as most elements' outer s, or in no orbital, as between the atoms. At the Fermi level it is so large that the named shells are a poor description. Most metals' empty p shells aren't projected on, so their neighbours' counts and shares take in part of that weight."]}, "run_times": {"this_property": ["Our DFT code, r²SCAN single point with density of states (10 atoms, 280 k-points, 1,820-point k-mesh for the density of states): 1.9 min on 16 vCPUs (Intel Xeon)."]}}